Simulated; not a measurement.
{"formula": "LaAcCuS4", "space_group": "P2_1/m", "property": "orbital make-up of the electronic states", "method": {"name": "r²SCAN, with Löwdin's projections of the states", "program": "our DFT code", "known_error": "In our tests on 61 crystals, our DFT code and VASP agreed within 0.05 eV on a centre and 1 point on a share nine times in ten, but another choice of orbitals often changes a share by 10 to 60% of itself, and typically moves a centre by 0.1 eV, or by 0.3 for an early metal's d and 0.7 for a metal's p."}, "notes": ["Our DFT code projects the states on free atoms' orbitals, made orthogonal by Löwdin's method, and our own script averages over energy, so counts and shares are approximate.", "A shell's centre is the mean energy of the middle 80% of its filled states, over all its element's atoms, and its marks are the means around their 10% and 90% points. Its count includes its share of the bonds, so a formally empty shell has one too.", "Energies are from the Fermi level, and states are counted down to −12 eV, or −17 for La 5d, Ac 6d and S 3p. A shell may have gaps between its marks, so its centre is a mean and needn't be a level. Weight in a distant band can pull a mark far out, and the centre too.", "Densities of states are of both spins, and are converged to about 5%, except beside narrow peaks and in dips. Those at the Fermi level are averaged over about 0.1 eV, so beside a steep edge they take in its tail.", "The rest of the states lies in shells that aren't named, such as most elements' outer s, or in no orbital, as between the atoms. Most metals' empty p shells aren't projected on, so their neighbours' counts and shares take in part of that weight.", "The d shells of La and Ac are wide enough to take in part of the neighbours' states, so their weight in the filled states and at the Fermi level can be too high.", "The f shell of La is empty in the free atom, so its count is mixed in from other states, and its weight in the filled states and at the Fermi level depends much on the projection.", "The f shell of Ac is empty in the free atom, so its count is mixed in from other states, and its weight in the filled states and at the Fermi level depends much on the projection.", "The values leave out spin–orbit coupling."], "structure": {"cell": {"a": 6.882, "b": 5.849, "c": 8.396, "beta": 107.46}, "sites": [["La", "2e", 0.2428, 0.25, 0.4387], ["Cu", "2e", 0.741, 0.25, 0.3132], ["Ac", "2e", 0.2269, 0.25, 0.9304], ["S", "2e", 0.9186, 0.25, 0.5912], ["S", "2e", 0.9273, 0.25, 0.1239], ["S", "4f", 0.4901, 0.5115, 0.2492]], "relaxed_in": "r²SCAN", "starting_structure": "a calculated one from the Alexandria database"}, "values": {"filled_shells": {"La 5d": {"electrons_per_atom": 1.8, "centre_eV": null, "lower_mark_eV": null, "upper_mark_eV": -1.6}, "La 4f": {"electrons_per_atom": 0.2, "centre_eV": -2.09, "lower_mark_eV": -4.0, "upper_mark_eV": -0.9}, "Cu 3d": {"electrons_per_atom": 9.6, "centre_eV": -2.68, "lower_mark_eV": -4.1, "upper_mark_eV": -1.1}, "Ac 6d": {"electrons_per_atom": 1.8, "centre_eV": null, "lower_mark_eV": null, "upper_mark_eV": -1.7}, "Ac 5f": {"electrons_per_atom": 0.4, "centre_eV": -2.74, "lower_mark_eV": -4.8, "upper_mark_eV": -1.1}, "S 3p": {"electrons_per_atom": 4.6, "centre_eV": -3.18, "lower_mark_eV": -5.0, "upper_mark_eV": -1.3}}, "states_at_the_fermi_level_per_eV_per_atom": 0.093, "mean_states_per_eV_per_atom_in_ranges_from_the_fermi_level": {"−1.5 to 0 eV": 0.48, "−0.3 to 0 eV": 0.1, "0 to 0.3 eV": 0.093, "0 to 1.5 eV": 0.12}, "shares_at_the_fermi_level_percent": {"S 3p": 69, "Cu 3d": 18, "La 4f": 2, "Ac 5f": 2, "Ac 6d": 2, "La 5d": 2, "the rest": 6}, "states_at_the_fermi_level_per_eV_per_atom_of_its_element": {"La 5d": 0.011, "La 4f": 0.013, "Cu 3d": 0.11, "Ac 6d": 0.011, "Ac 5f": 0.011, "S 3p": 0.11}}, "ground_state": {"method": "r²SCAN", "program": "our DFT code", "energy_above_hull_meV_per_atom": 12, "magnetic_order": "none"}, "notes_on_the_results": {"notes": ["Part of La 5d lies far down, among the s bands, which pull its lower mark down to −12.5 eV, and can pull its centre too, which comes out at −4.19 eV, so neither is given as a value.", "Part of Ac 6d lies far down, among the s bands, which pull its lower mark down to −12.9 eV, and can pull its centre too, which comes out at −4.93 eV, so neither is given as a value.", "Within 1.5 eV of the Fermi level the density of states, per eV and atom and averaged over about 0.1 eV, is highest (1.11) at −1.25 eV. Within 1.5 eV of the Fermi level it is lowest (0.063) at +1.30 eV."]}, "run_times": {"this_property": ["Our DFT code, r²SCAN single point with density of states (14 atoms, 180 k-points, 880-point k-mesh for the density of states): 1.9 min on 16 vCPUs (Intel Xeon)."]}}